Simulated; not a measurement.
{"what": "Decomposition of CH3C(CH3)O in the gas", "formula": "C3H6O", "about": "The first step by which one uncharged molecule falls into two, in the gas, which competes with atomic layer deposition. Routes of several steps, chains of radicals, reactions between molecules and those on surfaces weren't searched, and any of them can be far faster. The molecule is a precursor, a co-reactant or a possible by-product of a cycle that deposits a conductor, and may never have been made. Formulas show which atoms are joined, and no multiple bonds.", "method": {"program": "The DFT code, in Gaussian basis sets, with all electrons and scalar relativity (X2C), but for the values that are marked as in plane waves.", "search": "The learned potential OrbMol-v2 searched each species' shapes, conformers and spins. It also ranked the breaking of every bond outside a ring, and the usual eliminations, in which an atom or group moves through a ring of up to six to another that then leaves. It sought the saddles of up to six with low products. DFT followed the loss of each ligand from a metal, and what the potential found likeliest of the rest. Retro-ene steps, those that break two bonds of a ring, and most within one alkyl group weren't searched.", "structures": "The lowest few forms of each low spin, and the saddles, were relaxed in PBE0-D3(BJ), which also gave the harmonic vibrations. That used x2c-TZVPPall on C and H, and the energies' basis on other atoms.", "energies": "Single points on those structures, each with a search for lower electronic states, in x2c-TZVPPall (quadruple zeta from K on) with added diffuse functions, and with no counterpoise correction. Open shells are unrestricted, and so is a singlet where that lowers it. Each species has the spin that is lowest in ωB97M-V, which is the main method, and a saddle has the molecule's. ωB97M(2) is a double hybrid, which can fail badly for a partly filled d shell.", "CCSD(T)": "On restricted Hartree–Fock orbitals, in x2c-TZVPPall, plus MP2's change on going to x2c-QZVPPall with added diffuse functions. Hf to Hg instead have cc-pwCVTZ-PP and cc-pwCVQZ-PP, with core potentials. The valence is correlated, with any shells just under it. It isn't extrapolated to a complete basis.", "plane_waves": "Four functionals that are used on metals' surfaces are shown for comparison, and enter no rate. They are PAW single points on the same structures and spins, with 10 Å or more between periodic images, and cutoffs centred on 510 or 570 eV. RPBE has no dispersion, and optB88-vdW is close kin to rev-vdW-DF2, so their agreement shows little.", "thermal_terms": "An ideal gas of rigid rotors with unscaled harmonic vibrations, in one conformer. The entropy of modes under about 100 cm⁻¹ is damped by Grimme's formula. All the methods share these terms, and the spin–orbit shift.", "charges_and_bond_orders": "Intrinsic charges come from the DFT code's own form of intrinsic atomic orbitals, and bond orders are Wiberg–Mayer indices in similar orbitals.", "rates": "A channel with a saddle has transition-state theory's rate, with no tunnelling. One without is a rough ceiling, as no path was calculated: the equilibrium constant, times the rate at which its products would rejoin at every collision of hard spheres 5 Å across. That ceiling and kT/h cap every channel. A barrier to rejoining, a change of spin or the need to line up can make the real rate lower by powers of ten. Each is then slowed to 100 Pa of N2 by Lindemann and Hinshelwood's formula, with strong collisions and harmonic states. They're forward rates alone, and an error of 10 kJ/mol changes one 8-fold at 300 °C. The shared entropies' error can be tenfold too, and isn't in the spread."}, "check_against_measurements": "On 36 measured main-group bond enthalpies (nearly all to H, halogens or alkyls, and none of them to Ga or In), ωB97M-V is off by a mean of 10 kJ/mol (3.1%), and passes the marks that were set beforehand. Against 5 measured rates of silanes' and aluminium alkyls' eliminations at high pressure, the rates were off by a mean factor of 18.1 in ωB97M-V, 19.8 in PBE0-D3(BJ) and 86.0 in r²SCAN-D4. As free-energy barriers, in ωB97M-V, 8 differences between them of over 0.2 eV (0.68 on average) were 29% off, and 100% had the right sign. So ωB97M-V missed our pass mark (tenfold, with differences under 50% off and 85% right in sign). No transition metal's rate was checked, nor the slowing at low pressure.", "searched": {"starts_of_the_molecule": 16, "channels_ranked_by_the_learned_potential": 3, "saddles_sought": 0, "saddles_that_it_found": 0}, "doubts": ["A molecule with a ring or a multiple bond often falls apart fastest by a shift of hydrogen, a retro-ene step or its ring's opening, which the total lacks."], "channels": [{"reaction": "CH3C(CH3)O → CH3CO + CH3", "how": "a covalent bond breaks", "products_less_the_molecule": {"enthalpy_at_298_K_kJ_per_mol": {"ωB97M-V": 354.4, "PBE0-D3(BJ)": 347.6, "r²SCAN-D4": 326.3, "ωB97M(2)": 355.5, "CCSD(T)": 348.7}, "agreement": "They agree on its sign, and span 29 kJ/mol, or 8% of ωB97M-V's.", "the_same_in_plane_waves": {"rev-vdW-DF2": 343.4, "r²SCAN+rVV10": 327.6, "optB88-vdW": 335.7, "RPBE": 311.6}, "PBE0-D3(BJ)_entropy_at_298_K_and_1_bar_J_per_mol_K": 167}, "ceiling_on_the_forward_rate_at_300_°C": {"log10_per_s_in_100_Pa_of_N2": {"ωB97M-V": -13.4, "PBE0-D3(BJ)": -12.8, "r²SCAN-D4": -11.0, "ωB97M(2)": -13.5, "CCSD(T)": -12.9}, "in_ωB97M-V": {"at_high_pressure": {"log10_per_s": -13.3, "Arrhenius_energy_kJ_per_mol": 356, "log10_of_the_prefactor_per_s": 19.1}, "log10_of_the_share_of_10_Pa_of_this_reactant_that_this_step_alone_would_split_at_equilibrium": -9.7}}}, {"reaction": "CH3C(CH3)O → CH3C(CH2)O + H", "how": "a covalent bond breaks", "products_less_the_molecule": {"enthalpy_at_298_K_kJ_per_mol": {"ωB97M-V": 401.4, "PBE0-D3(BJ)": 387.2, "r²SCAN-D4": 380.3, "ωB97M(2)": 405.4, "CCSD(T)": 402.6}, "agreement": "They agree on its sign, and span 25 kJ/mol, or 6% of ωB97M-V's.", "the_same_in_plane_waves": {"rev-vdW-DF2": 396.4, "r²SCAN+rVV10": 380.4, "optB88-vdW": 391.5, "RPBE": 374.2}, "PBE0-D3(BJ)_entropy_at_298_K_and_1_bar_J_per_mol_K": 117}, "ceiling_on_the_forward_rate_at_300_°C": {"log10_per_s_in_100_Pa_of_N2": {"ωB97M-V": -19.7, "PBE0-D3(BJ)": -18.4, "r²SCAN-D4": -17.8, "ωB97M(2)": -20.1, "CCSD(T)": -19.8}, "in_ωB97M-V": {"at_high_pressure": {"log10_per_s": -19.7, "Arrhenius_energy_kJ_per_mol": 405, "log10_of_the_prefactor_per_s": 17.2}, "log10_of_the_share_of_10_Pa_of_this_reactant_that_this_step_alone_would_split_at_equilibrium": -13.1}}}], "these_channels_together": {"conditions": "10 Pa of the vapour in 100 Pa of N2. In ωB97M-V at 300 °C the fastest is CH3C(CH3)O → CH3CO + CH3, which has only a ceiling. It's for single molecules, with no oligomer counted.", "fastest_of_them_at_300_°C": "the same in every method", "log10_of_the_ceiling_on_the_forward_rate_per_s": {"100 °C": {"ωB97M-V": -30.7, "PBE0-D3(BJ)": -29.8, "r²SCAN-D4": -26.8, "ωB97M(2)": -30.9, "CCSD(T)": -29.9}, "200 °C": {"ωB97M-V": -20.2, "PBE0-D3(BJ)": -19.5, "r²SCAN-D4": -17.2, "ωB97M(2)": -20.3, "CCSD(T)": -19.6}, "300 °C": {"ωB97M-V": -13.4, "PBE0-D3(BJ)": -12.8, "r²SCAN-D4": -11.0, "ωB97M(2)": -13.5, "CCSD(T)": -12.9}, "400 °C": {"ωB97M-V": -8.7, "PBE0-D3(BJ)": -8.2, "r²SCAN-D4": -6.8, "ωB97M(2)": -8.8, "CCSD(T)": -8.3}}, "spread_across_methods_in_powers_of_ten": {"100 °C": 4.1, "200 °C": 3.2, "300 °C": 2.5, "400 °C": 2.0}, "°C_at_which_the_ceiling_on_the_forward_rate_reaches_0.01_per_s": {"ωB97M-V": 645, "PBE0-D3(BJ)": 630, "r²SCAN-D4": 580, "ωB97M(2)": 645, "CCSD(T)": 630}, "°C_at_which_CH3C(CH3)O → CH3CO + CH3_alone_would_split_1%_of_10_Pa_of_its_reactant_at_equilibrium": {"ωB97M-V": "over 800", "PBE0-D3(BJ)": 790, "r²SCAN-D4": 725, "ωB97M(2)": "over 800", "CCSD(T)": 795}}, "species": [{"species": "CH3C(CH3)O", "spin_in_ωB97M-V": "singlet", "in_PBE0-D3(BJ)": {"bond_lengths_Å": {"C–H": [1.09], "C–C": [1.51], "C–O": [1.21]}, "dipole_moment_D": 3.07, "highest_filled_level_eV": -7.24, "orbital_gap_eV": 6.8, "zero_point_energy_kJ_per_mol": 219.5, "entropy_at_298_K_J_per_mol_K": 295, "atoms_Å": "C 0.000 0.000 0.000; H 0.610 -0.391 0.818; H 0.644 0.311 -0.819; H -0.543 0.861 0.397; C -0.964 -1.057 -0.469; C -1.972 -1.537 0.541; H -1.468 -1.893 1.443; H -2.614 -0.707 0.847; H -2.581 -2.332 0.116; O -0.931 -1.495 -1.592"}}, {"species": "CH3", "spin_in_ωB97M-V": "doublet", "in_PBE0-D3(BJ)": {"bond_lengths_Å": {"C–H": [1.08]}, "atoms_Å": "C 0.000 0.000 0.000; H 0.208 0.568 0.894; H -0.318 -1.029 0.076; H 0.110 0.460 -0.970"}}, {"species": "CH3CO", "spin_in_ωB97M-V": "doublet", "in_PBE0-D3(BJ)": {"bond_lengths_Å": {"C–H": [1.09], "C–C": [1.5], "C–O": [1.18]}, "atoms_Å": "C 0.000 0.000 0.000; H 0.512 0.941 0.216; H 0.000 -0.647 0.879; H 0.512 -0.542 -0.796; C -1.417 0.232 -0.418; O -2.005 1.244 -0.534"}}, {"species": "CH3C(CH2)O", "spin_in_ωB97M-V": "doublet", "in_PBE0-D3(BJ)": {"bond_lengths_Å": {"C–H": [1.08, 1.09], "C–C": [1.44, 1.51], "C–O": [1.23]}, "atoms_Å": "C 0.000 0.000 0.000; H 0.417 -0.828 -0.557; H -0.592 -0.197 0.885; C 0.252 1.335 -0.461; C -0.334 2.481 0.324; H 0.038 2.469 1.351; H -1.422 2.393 0.375; H -0.066 3.423 -0.147; O 0.927 1.526 -1.468"}}, {"species": "H", "spin_in_ωB97M-V": "doublet"}], "relaxed_again_in_plane_waves": {"method": "From the same search, relaxed in rev-vdW-DF2 with the spin held, and with vibrations by finite differences. Its entropy is harmonic, at 1 bar, with softer modes raised to 50 cm⁻¹.", "species": [{"species": "CH3C(CH3)O", "in_rev-vdW-DF2": {"spin": "singlet", "entropy_at_298_K_J_per_mol_K": 301, "wavenumbers_cm⁻¹_(imaginary_as_negative)": "12 125 374 472 520 770 847 857 1048 1076 1200 1333 1334 1408 1412 1420 1436 1721 2942 2948 2997 3005 3061 3063"}}]}, "run_times": ["search over shapes, conformers and spins, with the learned potential OrbMol-v2, 4 runs (4 to 10 atoms): 11 to 27 s each on 4 vCPUs (AMD EPYC, Intel Xeon).", "rev-vdW-DF2 relaxations and vibrations in plane waves, in the DFT code (10 atoms): 473 s on 8 vCPUs (AMD EPYC).", "single points in four functionals in plane waves, in the DFT code, 6 runs (1 to 10 atoms): 67 to 100 s each on 8 vCPUs (AMD EPYC).", "PBE0-D3(BJ) relaxations and vibrations, in the DFT code, 5 runs (1 to 10 atoms): 3 to 65 s each on 4 vCPUs (AMD EPYC).", "single points in four functionals, with PBE0's charges and bond orders, in the DFT code, 5 runs (1 to 10 atoms): 4 to 60 s each on 4 vCPUs (AMD EPYC).", "survey of the ways to fall apart, with the learned potential OrbMol-v2 (10 atoms): 27 s on 4 vCPUs (AMD EPYC).", "CCSD(T) in a triple-zeta basis, and MP2 in a quadruple-zeta one, in the DFT code, 2 runs (9 to 10 atoms): 18 to 58 s each on 8 vCPUs (AMD EPYC).", "CCSD(T) in a triple-zeta basis, and MP2 in a quadruple-zeta one, in the DFT code, 3 runs (1 to 6 atoms): 2 to 22 s each on 4 vCPUs (AMD EPYC)."]}